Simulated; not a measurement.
{"film": "amorphous InGaZnO₄ of low density (5.24 g/cm³)", "defect": "one added H", "method": "Plane-wave PAW DFT in VASP 6.6.1, with the potentials In_d, Ga_d_GW, Zn, O and H, at 450 eV, in a periodic amorphous cell of about 72 metal atoms, made self-consistent at the one k-point (¼, ¼, ¼). Each run begins with a rough one in PBEsol, which in a charged cell gives a BRMIX warning, as it starts from neutral atoms. Every run is a single point at a structure that r²SCAN relaxed in our DFT code, in a cell that a learned potential had quenched. A defect's structure is a minimum from a search about one site. It needn't be the lowest there, nor its charge the stable one. The cell has one defect for about 100 O, and a uniform background cancels any charge. Its O are matched to the perfect film's by the least movement, which also names any vacant site, and a distance from the defect is from the nearest of that site and its H. r²SCAN and LAK are meta-GGAs, and HSE06 is a screened hybrid. A quadrupole coupling, as NMR sees it, is C_Q = eQV_zz/h, where V_zz is the largest principal value in size of the electric field gradient at the nucleus, with the atoms at rest and no spin. η is that tensor's asymmetry, from 0 to 1, and near 1 the sign of C_Q means little. Q is 2.85783 for ²H, −25.58 for ¹⁷O, 772 for ¹¹⁵In, 107 for ⁷¹Ga and 122 for ⁶⁷Zn, in mb (Pyykkö, Mol. Phys. 116, 1328, 2018), the last good to 8%. The cores are frozen, so their polarisation is left out. The atoms described are any H, any hydroxyl's O, the nearest metal to any H on metal and, where electrons are trapped, the nearby metal or pair of metals whose spheres gain most s electrons in r²SCAN. Beside an H, those must also match the metals that hold the electrons in our DFT code. If that leaves no O or no metal, the most changed one is added, which is that within 4 Å whose 1s level the defect moves most, up or down. In, Ga and Zn count as bonded to O within 2.65, 2.35 and 2.5 Å, and to H within 2.45, 2.2 and 2.25, and H to O within 1.3.", "film's_making": "The film is modelled by 8 cubic, periodic and stoichiometric cells of 168 atoms, with no surface and no hydrogen of their own. A learned potential cooled each from a melt, at 10 K/ps from 1,900 to 700 K, in a swollen box that it then released, which left it less dense, with wider voids. r²SCAN relaxed the cells to zero pressure, though a cube keeps a shear stress of about 1 GPa, and aged them: it put a vacancy (neutral, and +2) or a proton at each O, or a hydride beside each metal atom, relaxed, undid that and relaxed again, and kept any form that was over 0.04 eV lower with no O–O or metal–metal bond. A wider search can still find lower ones. A sputtered or ALD film isn't made so, and its structure may differ.", "known_errors": "Against PySCF's r²SCAN with all electrons in 11 small molecules, the gradients at In, Ga and Zn were on average 10 to 12% too small with the usual potentials, and 2 to 4% with semicore ones, which free the next s and p shells. With either they were about 4% too small at O, and 3% too large at H. In four cells of amorphous InGaZnO₄, semicore potentials raised In's by 10%, Ga's by 9% and Zn's by 4%. No value here is corrected for that. In five defects' cells with the usual potentials, a cutoff of 600 eV or four k-points moved an element's in r²SCAN by under 1% on average. No larger cell was tried, and no second code has repeated a film.", "lab_check": "Against seven measured couplings of Zn, Ga and O in crystalline oxides and hydroxides, r²SCAN's median miss was 20%, which misses our bar of 15%, LAK's 20% and HSE06's 18%. r²SCAN's were 20 to 26% too small at three Ga, 43% at the one Zn, and up to 17% too large at three O. With semicore potentials, which we tried afterwards, its median miss was 18%. We found none at In or H, or in a film.", "series": "Quadrupole couplings: added H atoms in amorphous InGaZnO₄ of low density (5.24 g/cm³)", "cell": {"name": "cell 3, site 156", "atoms_with_no_defect": "In24 Ga24 Zn24 O96", "side_Å": 13.47, "film's_density_g/cm³": 5.24}, "charge": "−1", "hydrogen_is": "H on metal", "atoms_within_4_Å_of_the_defect_or_described_below,_by_their_numbers_in_this_cell,_xyz_in_Å": "H 168: 0.00 0.00 0.00; Zn 60: 0.25 1.34 -1.16; In 2: -1.45 -1.07 0.48; O 167: -0.21 -2.50 -0.67; O 120: -0.16 1.75 1.98; O 90: 1.28 0.28 -2.36; O 157: -1.61 1.78 -1.37; In 10: 1.41 -1.67 -1.74; Ga 27: 0.40 0.20 2.80; O 76: -0.61 -1.30 2.52; O 125: -2.67 0.60 1.18; O 149: 1.37 2.68 -0.36; In 17: -1.86 2.38 0.60; O 156: 2.19 -0.27 2.48; O 87: -2.63 -1.40 -1.48; O 73: 2.92 -1.78 -0.31; Zn 68: -2.92 0.46 -1.88; Ga 31: 3.14 -1.44 1.48; Zn 50: -1.43 -2.58 -2.38; In 18: 1.26 3.28 1.71; O 164: -3.04 -2.16 1.20", "about_this_form": ["This form came from a search for H on metal, which usually isn't the lowest at this charge: in r²SCAN a hydroxyl beside a metal–metal bond is often lower."], "nuclei": [{"nucleus": "²H of atom 168", "is": "an H on metal", "neighbours_(and_how_many_O_each_metal_has)": "Zn at 1.79 Å (3 O), In at 1.86 Å (5 O); nearest O at 2.60 and 2.64 Å", "C_Q_MHz": {"r²SCAN": 0.053, "LAK": 0.055, "HSE06": 0.055}, "η": {"r²SCAN": 0.18, "LAK": 0.17, "HSE06": 0.2}}, {"nucleus": "¹⁷O of atom 157", "is": "the most changed O within 4 Å", "neighbours_(and_how_many_O_each_metal_has)": "Zn at 1.92 Å (3 O), Zn at 1.94 Å (4 O), In at 2.08 Å (5 O)", "from_the_defect_Å": 2.77, "in_the_perfect_film": "Zn at 1.93 Å (4 O), Zn at 2.01 Å (4 O), In at 2.16 Å (5 O), In at 2.28 Å (6 O)", "moved_from_there_Å": 1.04, "in_the_perfect_film_in_r²SCAN": {"C_Q_MHz": -2.28, "η": 0.56}, "C_Q_MHz": {"r²SCAN": 3.72, "LAK": 3.47, "HSE06": 3.86}, "η": {"r²SCAN": 0.82, "LAK": 0.84, "HSE06": 0.81}}, {"nucleus": "⁶⁷Zn of atom 60", "is": "the nearest metal to an H on metal", "neighbours": "O at 1.90, 1.92 and 1.93 Å; H at 1.79 Å; nearest metal In at 2.94 Å", "from_the_defect_Å": 1.79, "in_the_perfect_film": "O at 1.89, 1.90, 1.93 and 2.22 Å; nearest metal Ga at 2.92 Å", "moved_from_there_Å": 0.35, "in_the_perfect_film_in_r²SCAN": {"C_Q_MHz": 36.7, "η": 0.25}, "C_Q_MHz": {"r²SCAN": 29.5, "LAK": 29.4, "HSE06": 29.7}, "η": {"r²SCAN": 0.42, "LAK": 0.42, "HSE06": 0.45}}], "other_atoms_within_4_Å": {"columns": "the atom (and its neighbours), its distance from the defect in Å, C_Q in MHz in the perfect film in r²SCAN, the same here in r²SCAN, LAK and HSE06, and η here in r²SCAN", "rows": ["In 2 (5 O and 1 H, was 6 O) 1.86 -129 -270 -271 -283 0.56", "O 167 (In3Zn) 2.60 4.07 3.16 2.93 3.34 0.89", "O 120 (In2Ga) 2.64 4.59 5.59 5.18 5.80 0.74", "O 90 (InGaZn) 2.70 -4.73 4.50 -4.02 4.77 0.93", "In 10 (5 O) 2.79 -107 127 127 133 0.81", "Ga 27 (4 O) 2.83 15.6 16.1 16.2 16.9 0.75", "O 76 (InGa2) 2.90 6.42 -5.98 -5.61 -6.16 0.95", "O 125 (In2Ga) 2.98 4.33 4.66 4.30 4.87 0.66", "O 149 (InGaZn) 3.03 4.27 4.34 4.03 4.47 0.33", "In 17 (5 O) 3.08 -351 -227 -227 -238 0.49", "O 156 (Ga2Zn) 3.32 5.10 5.11 4.72 5.28 0.88", "O 87 (InZn3) 3.32 2.80 2.64 2.51 2.61 0.48", "O 73 (In2GaZn) 3.44 -2.52 -2.24 -1.93 -2.41 0.91", "Zn 68 (4 O) 3.50 -14.9 19.6 19.8 20.0 0.23", "Ga 31 (4 O) 3.76 -15.4 -14.9 -15.0 -15.7 0.82", "Zn 50 (4 O) 3.80 24.1 25.9 26.6 26.6 0.42", "In 18 (5 O) 3.91 249 259 254 272 0.28", "O 164 (InGaZn) 3.92 -4.52 4.42 4.16 4.59 0.90"]}, "run_times": ["r²SCAN ground state, with core levels and field gradients, in VASP, 2 runs (168 to 169 atoms): 731 to 925 s each on 16 vCPUs (AMD EPYC, Intel Xeon).", "LAK ground state, with core levels and field gradients, in VASP (169 atoms): 738 s on 16 vCPUs (Intel Xeon).", "HSE06 ground state, with core levels and field gradients, in VASP (169 atoms): 2,806 s on 16 vCPUs (AMD EPYC)."]}